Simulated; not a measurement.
{"formula": "YZr2", "space_group": "Cmcm", "property": "optical response and colour of a metal", "method": {"name": "r²SCAN", "program": "dft", "known_error": "In our tests on 21 metals, its reflectance near 633 nm missed the measured one by 4 percentage points in the median, but by 19 to 28 in copper, TiN and AuAl₂, and in an earlier test by 38 in VN."}, "notes": ["The spectrum is that of independent particles, without local fields or spin–orbit coupling. The free electrons' damping isn't calculated, but taken as 0.1 eV. The transitions between bands are smeared by 0.1 eV, and their lifetimes, which would smooth peaks and dips, are left out.", "A reflectance is a flat surface's at normal incidence, and the colour is that of its mirror reflection in daylight. They and ε are means over polarisations. The film is free-standing and has that mean ε, and the sunlight is AM1.5G. The sphere is far smaller than the wavelength, and a value for a range is a mean over photon energy.", "The lowest plasmon is taken as the first energy at which ε₁ rises through zero with an ε₂ under 2, or under 5 if that zero is sharp. The strongest peak of energy loss can lie far higher. Over 8 eV ε₁ often grazes zero, so the plasmon can be many eV wide, and another zero could have counted. Its energy hasn't been tested against measurement."], "structure": {"cell": {"a": 10.427, "b": 5.747, "c": 5.247}, "sites": [["Y", "4c", 0, 0.1897, 0.25], ["Zr", "8g", 0.1824, 0.6573, 0.25]], "relaxed_in": "r²SCAN", "starting_structure": "a calculated one from the Open Quantum Materials Database"}, "values": {"unscreened_plasma_energy_of_free_electrons_eV": 2.85, "least_unscreened_plasma_energy_over_polarisations_eV": 2.48, "polarisation_of_plasmon_and_onset": "along b", "lowest_plasmon_eV": 9.38, "interband_onset_eV": null, "reflectance_percent": {"450 nm": 59, "550 nm": 61, "633 nm": 60, "650 nm": 60}, "permittivity_at_633_nm": {"ε1": -2.4, "ε2": 28}, "interband_ε2": {"0.5 eV": 63, "0.75 eV": 53, "1 eV": 46, "1.25 eV": 33, "1.5 eV": 29, "2 eV": 27, "3 eV": 15, "5 eV": 5.4}, "plasmonic_quality_−ε1/ε2_at_633_nm": 0.09, "colour_CIELAB": {"L*": 82, "a*": 0, "b*": 1, "C*": 1}, "sunlight_absorbed_by_an_opaque_piece_percent": 39, "daylight_through_a_10_nm_film_percent": 18, "width_of_hyperbolic_range_eV": 0.0, "absorption_of_a_small_sphere_in_water_um2_per_um3": {"400 to 700 nm": 13, "700 to 1350 nm": 4.3}, "mean_interband_ε2_from_800_to_2500_nm": 44}, "ground_state": {"method": "r²SCAN", "program": "dft", "energy_above_hull_meV_per_atom": 72, "magnetic_order": "none"}, "notes_on_the_results": {"notes": ["The free electrons' plasma energy is 2.85 eV (2.5 along a, 3.4 along b and 2.6 along c). The plasmon is given for light polarised along b, where the crystal conducts best. That polarisation's ε₁ first rises through zero at 0.75 eV, but with an ε₂ of 48 that is too damped to count as a plasmon. The lowest zero that is sharp, or has little loss, is the plasmon at 9.38 eV.", "For light polarised along b, the ε₂ of the transitions between bands is already over 1 at 0.3 eV, the lowest energy that is looked at, so no onset is given. A clear window, in which it stays under 1 just above the plasmon, is looked for only where the plasmon lies under 5 eV.", "At 633 nm, depending on the polarisation, it reflects 58% along a, 60% along b and 63% along c, a contrast of 5 points.", "The absorption of a small sphere of it in water has no strong, clear peak between 0.5 and 5 eV, but rises to 101 μm² per μm³ by 5 eV. The sphere's plasmon needs ε₁ near −3.5 and a small ε₂.", "From 1.13 eV to 1.86 eV, ε₁ is negative for one polarisation and positive for another, and that is the widest of several such stretches. But to count as hyperbolic it has to be larger in size than ε₂ in both, and no such range is 0.05 eV wide. Within that stretch it comes nearest at 1.52 eV, where ε is 4.2 + 24i along a, 3.9 + 26i along b and −3.1 + 35i along c."]}, "run_times": {"this_property": ["r²SCAN single point with independent-particle optics (6 atoms, 360 k-points, 180-point k-mesh for the optics, 110 bands, k·p interpolation between the k-points): 54 s on 4 vCPUs (Intel Xeon)."]}}